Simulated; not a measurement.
{"film": "amorphous Ga–Zn oxide (Ga:Zn = 1:5)", "defect": "two H in an oxygen vacancy", "method": "Plane-wave PAW DFT in VASP 6.6.1, with the potentials In_d, Ga_d_GW, Zn, O and H, at 450 eV, in a periodic amorphous cell of about 72 metal atoms, made self-consistent at the one k-point (¼, ¼, ¼). Each run begins with a rough one in PBEsol, which in a charged cell gives a BRMIX warning, as it starts from neutral atoms. Every run is a single point at a structure that r²SCAN relaxed in our DFT code, in a cell that a learned potential had quenched. A defect's structure is a minimum from a search about one site. It needn't be the lowest there, nor its charge the stable one. The cell has one defect for about 100 O, and a uniform background cancels any charge. Its O are matched to the perfect film's by the least movement, which also names any vacant site, and a distance from the defect is from the nearest of that site and its H. r²SCAN and LAK are meta-GGAs, and HSE06 is a screened hybrid. A shift is a core electron's binding energy, as XPS sees it, less its element's mean in the perfect cell. An initial-state shift has no hole, and is that of the depth of r²SCAN's 1s level, for the metals too. A shift with the hole comes from the cost in total energy of taking an electron from one atom's O 1s, In 3d, Ga 2p or Zn 2p shell and out of the cell, while the valence electrons relax, without spin, and the atoms and the other core electrons are held. That cost less the 1s level's depth is set against its mean over eight O, or two atoms of that metal, drawn at random from the perfect cell, and the difference is added to the initial-state shift. A defect's cell is aligned with the perfect one on the levels of the half of the atoms that lie furthest from the defect. The atoms described are any hydroxyl's O, the nearest metal to any H on metal and, where electrons are trapped, the nearby metal or pair of metals whose spheres gain most s electrons in r²SCAN. Beside an H, those must also match the metals that hold the electrons in our DFT code. If that leaves no O or no metal, the most changed one is added, which is that within 4 Å whose 1s level the defect moves most, up or down. In, Ga and Zn count as bonded to O within 2.65, 2.35 and 2.5 Å, and to H within 2.45, 2.2 and 2.25, and H to O within 1.3.", "film's_making": "The film is modelled by 7 cubic, periodic and stoichiometric cells of 150 atoms, with no surface and no hydrogen of their own. A learned potential cooled each from a melt, at 30 K/ps from 1,900 to 700 K, at no pressure. Most compositions were cooled more slowly, but those like this one then tend to crystallise. 1 more of this film's cells was dropped for beginning to crystallise. r²SCAN relaxed the cells to zero pressure, though a cube keeps a shear stress of about 1 GPa, and aged them: it put a vacancy (neutral, and +2) or a proton at each O, or a hydride beside each metal atom, relaxed, undid that and relaxed again, and kept any form that was over 0.04 eV lower with no O–O or metal–metal bond. A wider search can still find lower ones. A sputtered or ALD film isn't made so, and its structure may differ.", "known_errors": "An initial-state shift can have the wrong sign beside a defect: in our first 450 or so defects, r²SCAN's hole added 0.4 to 1.0 eV at a hydroxyl, and took 0.3 to 1.0 eV from a metal with trapped electrons, 0.2 ± 0.1 from a hydride's metal and 0.1 ± 0.2 from an O beside a vacancy. Beside a charged defect that was alone, with no free carriers, the shifts would be roughly 0.2 eV higher for each positive charge and lower for each negative one, which can be 100% of them, and that isn't added. The few drawn atoms leave the zero of the shifts with a hole unsure by about 0.04 eV, or 8% of a shift of 0.5 eV. In five defects' cells, a cutoff of 600 eV or four k-points moved r²SCAN's shifts by at most 0.01 eV, or 2% of their mean size. Between gases, such shifts were within about 5% of those of PySCF with all electrons, though each metal had only two or three gases. No larger cell was tried, and no second code has repeated a film.", "lab_check": "Against hydroxyls' measured O 1s shifts in eight crystalline hydroxides and oxyhydroxides, r²SCAN's were 14% (0.16 eV) off on average, mostly too small, which passes our bar of 25%. LAK's and HSE06's were 12% off. In amorphous InGaZnO₄, ZnGa₂O₄ and ZnAl₂O₄, seven separations of O 1s from a metal's line, less the same in that metal's own oxide, were 92% (0.23 eV) off in r²SCAN, which misses that bar, though the sources themselves scatter by 0.1 to 0.3 eV. The shifts of metal–metal bonds in GaSe and InSe had the right sign and were 33% too small, but are too few for a test. No shift at a vacancy or a hydride was checked.", "series": "XPS shifts: pairs of H in oxygen vacancies in amorphous Ga–Zn oxide (Ga:Zn = 1:5)", "cell": {"name": "cell 3, site 84", "atoms_with_no_defect": "Ga12 Zn60 O78", "side_Å": 12.41, "film's_density_g/cm³": 5.27}, "charge": "+2", "hydrogen_is": "one H on metal and a hydroxyl", "metals_about_the_vacant_site_in_the_perfect_film": "Ga2Zn", "atoms_within_4_Å_of_the_defect_or_described_below,_by_their_numbers_in_this_cell,_xyz_in_Å": "the vacant site: -0.12 -0.03 0.06; H 149: 0.00 0.00 0.00; H 150: -1.49 -3.94 0.48; O 93: -1.16 -4.77 0.12; Ga 4: 0.26 -0.54 -1.50; Zn 31: 1.32 1.10 0.79; O 131: -2.69 -4.38 2.29; Zn 51: -2.10 -6.04 1.40; Zn 65: -1.53 -5.13 -1.80; Zn 29: 0.81 -5.02 0.03; O 132: 0.71 0.98 -2.46; Ga 1: -1.61 -3.22 3.13; O 106: 0.52 0.81 2.61; O 94: -1.18 -1.60 2.12; O 108: 1.53 -1.89 -1.43; Ga 9: -2.56 -0.56 1.50; O 90: 2.84 -0.12 0.48; O 112: -1.26 -1.01 -2.44; O 114: -3.05 -0.24 -0.25; Zn 59: 2.16 -1.99 0.48; O 86: 1.20 2.94 0.20; O 91: -2.43 1.27 1.81; Ga 3: 0.36 -1.02 3.19; Zn 54: 0.51 2.86 -1.63; O 138: 0.13 -3.67 3.43; Zn 19: -4.53 -4.60 1.89; O 78: 0.60 -5.18 -1.94; O 135: -4.09 6.05 0.89; Ga 5: -2.99 -0.50 -2.07; O 95: 2.11 -3.86 0.82; Zn 24: -3.34 1.62 0.04; O 142: 2.00 -1.60 2.58; O 118: -2.71 5.77 -1.65; O 122: -2.30 -3.98 -3.13; Zn 20: -1.16 1.53 3.30; O 133: -4.88 -4.50 -1.25; Ga 6: -4.35 6.17 -0.96; Zn 42: -1.16 1.33 -3.54; O 72: -1.28 4.86 2.11", "atoms": [{"line": "O 1s of atom 93", "is": "a hydroxyl's O", "neighbours_(and_how_many_O_each_metal_has)": "Zn at 1.99 Å (4 O), Zn at 1.99 Å (4 O), Zn at 2.03 Å (4 O); H at 0.966 Å", "from_the_defect_Å": 0.97, "in_the_perfect_film": "Zn at 1.87 Å (4 O), Zn at 1.89 Å (4 O), Zn at 1.90 Å (4 O)", "moved_from_there_Å": 0.14, "initial-state_shift_in_r²SCAN_eV": 1.22, "of_which_the_change_from_the_perfect_film_eV": 2.08, "shift_with_the_hole_eV": {"r²SCAN": 2.07, "LAK": 2.16, "HSE06": 2.1}}, {"line": "Ga 2p of atom 4", "is": "the nearest metal to an H on metal", "neighbours": "O at 1.84, 1.85 and 1.86 Å; H at 1.62 Å; nearest metal Zn at 3.02 Å", "from_the_defect_Å": 1.62, "in_the_perfect_film": "O at 1.82, 1.84, 1.84 and 1.85 Å; nearest metal Zn at 3.05 Å", "moved_from_there_Å": 0.14, "initial-state_shift_in_r²SCAN_eV": 0.6, "of_which_the_change_from_the_perfect_film_eV": 0.43, "shift_with_the_hole_eV": {"r²SCAN": 0.45, "LAK": 0.44, "HSE06": 0.46}}], "other_atoms_within_4_Å": {"columns": "the atom (and its neighbours), its distance from the defect in Å, its initial-state shift in r²SCAN, and the change in that from the perfect film, in eV", "rows": ["Zn 31 (3 O and 1 H, was 4 O) 1.90 0.92 0.72", "O 131 (GaZn2) 2.21 -0.08 0.28", "Zn 51 (4 O) 2.37 0.04 0.60", "Zn 65 (4 O) 2.57 0.18 0.33", "Zn 29 (4 O) 2.58 -0.22 0.54", "O 132 (GaZn3) 2.74 0.48 0.08", "Ga 1 (4 O) 2.75 -0.15 0.10", "O 106 (GaZn3) 2.77 0.71 0.29", "O 94 (Ga3) 2.80 0.93 0.60", "O 108 (GaZn3) 2.82 0.64 0.04", "Ga 9 (4 O) 2.88 0.76 0.74", "O 90 (Zn4) 2.88 0.27 0.12", "O 112 (Ga2Zn, was Ga2Zn2) 2.91 0.56 0.09", "O 114 (Ga2Zn) 2.96 0.66 0.34", "Zn 59 (4 O) 2.98 0.59 0.16", "O 86 (Zn4) 3.18 0.45 0.16", "O 91 (GaZn3) 3.18 0.36 0.81", "Ga 3 (4 O) 3.32 0.28 0.26", "Zn 54 (4 O) 3.33 0.18 0.05", "O 138 (GaZn2) 3.37 -0.26 0.15", "Zn 19 (4 O) 3.42 0.17 -0.01", "O 78 (Zn4) 3.43 0.39 0.45", "O 135 (GaZn3) 3.58 0.33 0.10", "Ga 5 (4 O) 3.60 0.24 0.10", "O 95 (Zn4) 3.62 -0.25 0.19", "Zn 24 (3 O, was 5 O) 3.62 0.98 0.69", "O 142 (GaZn3) 3.64 0.24 0.16", "O 118 (GaZn2) 3.65 -0.30 0.21", "O 122 (Zn4) 3.70 -0.25 0.01", "Zn 20 (4 O) 3.75 0.52 0.28", "O 133 (GaZn2) 3.84 -0.21 -0.07", "Ga 6 (4 O) 3.94 -0.12 0.03", "Zn 42 (4 O, was 5 O) 3.95 0.00 0.12", "O 72 (Zn3) 3.97 -0.26 0.28"]}, "initial-state_shifts_in_r²SCAN_of_the_cell's_76_O_other_than_a_hydroxyl's": {"mean_change_from_the_perfect_film_of_the_19_within_4_Å_eV": 0.23, "greatest_eV": {"here": 0.93, "at_the_same_sites_in_the_perfect_film": 0.77}, "number_over_+0.8_eV": {"here": 2, "at_the_same_sites_in_the_perfect_film": 0}}, "rough_addition_to_the_shifts_beside_the_defect_if_it_were_alone,_with_no_background_or_free_carriers,_as_a_point_charge_in_the_film's_calculated_static_permittivity_eV": 0.49, "mean_seconds_for_one_hole_on_16_vCPUs,_with_the_last_two_starting_from_r²SCAN's_orbitals": {"the start in PBEsol": 258, "r²SCAN": 342, "LAK": 396, "HSE06": 2808}, "run_times": ["r²SCAN ground state, with core levels and field gradients, in VASP, 2 runs (150 to 151 atoms): 329 to 517 s each on 16 vCPUs (AMD EPYC).", "single points with a core hole in r²SCAN, then LAK, then HSE06, in VASP, 2 runs (151 atoms): 3,771 to 3,842 s each on 16 vCPUs (AMD EPYC).", "LAK ground state, with core levels and field gradients, in VASP (151 atoms): 489 s on 16 vCPUs (AMD EPYC).", "HSE06 ground state, with core levels and field gradients, in VASP (151 atoms): 2,469 s on 16 vCPUs (AMD EPYC)."]}